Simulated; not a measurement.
{"formula": "LaPTe", "space_group": "P2_1/m", "property": "electric field gradients and quadrupole couplings", "method": {"name": "r²SCAN+rVV10", "program": "dft", "known_error": "In our tests on 74 crystals, 83 quadrupole couplings of various elements lay typically 10% from the measured ones, and within 25% four times in five, though small ones can be far off."}, "notes": ["The gradients are for atoms at rest. Vzz is the tensor's principal value of largest size. A coupling is the size of eQVzz/h, for the isotope's tabulated quadrupole moment Q (Stone, IAEA, INDC(NDS)-0833, 2021).", "Spin–orbit coupling is left out, which can move the gradients at and beside Te. In our tests it moved some heavy elements' by next to nothing, and Bi's in Bi₂Se₃ by over half."], "caution": "Some of these results are doubtful; see the notes after them.", "values": {"sites": {"La": {"Vzz_1e21_V_per_m2": -6.78, "asymmetry": 0.55, "Vzz_axis": "at 28° to its shortest bond (to P)", "isotope": "139La", "quadrupole_coupling_size_MHz": 33.8, "highest_NQR_line_MHz": 7.0}, "P": {"Vzz_1e21_V_per_m2": -12.0, "asymmetry": 0.93}, "Te": {"Vzz_1e21_V_per_m2": 8.21, "asymmetry": 0.34}}}, "structure": {"cell": {"a": 4.405, "b": 4.069, "c": 9.192, "beta": 94.19}, "sites": [["La", "2e", 0.2157, 0.25, 0.2479], ["P", "2e", 0.645, 0.25, 0.014], ["Te", "2e", 0.2623, 0.25, 0.627]], "relaxed_in": "r²SCAN+rVV10", "starting_structure": "a calculated one from the Alexandria database"}, "ground_state": {"method": "r²SCAN+rVV10", "program": "dft", "energy_above_hull_meV_per_atom": 83, "magnetic_order": "none"}, "notes_on_the_results": {"notes": ["At P and Te, a coarser mesh of k-points may change the gradient by up to a quarter, or by 0.04 × 10²¹ V/m² where it is small.", "Where the asymmetry is near 1, Vzz's sign and axis say little.", "The remaining notes are on the crystal's structure and ground state.", "Another structure of this formula, one built by analogy with a form of LaPS, in space group Pnma, lies 68 meV per atom below the crystal."]}, "run_times": {"this_property": ["r²SCAN+rVV10 single point with electric field gradients, 2 runs (6 atoms): 17 s (1,152 k-points) and 27 s (2,520 k-points) on 16 vCPUs (Intel Xeon)."]}}